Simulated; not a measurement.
{"formula": "CsAl(SO4)2", "space_group": "P-3m1", "property": "elastic stiffness", "method": {"name": "r²SCAN, from the stresses under small strains with the atoms relaxed, at 0 K", "program": "dft", "known_error": "In our tests of r²SCAN on semiconductors and insulators without moments, the bulk modulus was typically 6% from the measured one (167 crystals), and the shear modulus 4%, mostly too high (57)."}, "notes": ["The remaining notes are on the crystal's structure and ground state.", "The gap in r²SCAN is typically 20 to 30% too narrow, by our tests."], "caution": "Some of these results are doubtful; see the notes after them.", "values": {"bulk_modulus_GPa": null, "shear_modulus_GPa": null, "young_modulus_GPa": null, "poisson_ratio": null, "elastically_stable": null, "elastic_constants_GPa": null, "density_g_per_cm3": 3.15}, "structure": {"cell": {"a": 5.01, "c": 8.535}, "sites": [["Cs", "1a", 0, 0, 0], ["Al", "1b", 0, 0, 0.5], ["S", "2d", "1/3", "2/3", 0.3111], ["O", "2d", "1/3", "2/3", 0.1412], ["O", "6i", 0.1731, 0.8269, 0.3687]], "relaxed_in": "r²SCAN", "starting_structure": "a calculated one from the Materials Cloud three-dimensional crystals database, as copied in the data set Massive Atomic Diversity"}, "ground_state": {"method": "r²SCAN", "program": "dft", "energy_above_hull_meV_per_atom": 31, "magnetic_order": "none"}, "notes_on_the_results": {"notes": ["A strain of about 1% moves atoms by up to 0.55 Å, and that cell ends about 13 meV per atom below the relaxed crystal. So the crystal is unstable, or only a small barrier keeps it from a lower structure, and there are no reliable elastic constants. Atoms of the site O2, counting that element's sites in the structure's order, move furthest, one of them roughly along [01−1], under the strain ε₃ = −1%, ε₄ = −0.8%, ε₅ = +1.3% (x along a and y in the plane of a and b).", "A linear fit to the stresses all the same gives, in GPa, C₁₁ = 126, C₁₂ = −25.1, C₁₃ = −19.4, C₃₃ = 32.7, C₄₄ = −34.3, C₁₄ = 2.3 (atoms relaxed under strains of about 1%, x along a and y in the plane of a and b). By those the crystal would be mechanically unstable, but such a fit can't show that it is. These numbers may be far off, and don't count as results.", "That fit includes the lower structure's stress, so its numbers aren't this crystal's.", "The remaining notes are on the crystal's structure and ground state.", "The crystal lies 31 meV per atom above another structure of this formula, one from OQMD in space group P-3."]}, "run_times": {"this_property": ["r²SCAN relaxation in a fixed cell for the elastic constants, 4 runs (12 atoms, 144 k-points): from 17 s (10 steps) to 27 s (11 steps) on 16 vCPUs (AMD EPYC), summing to 94 s."]}}